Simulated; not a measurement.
{"formula": "Li2AgBi", "space_group": "F-43m", "property": "Bader charges", "method": {"name": "r²SCAN, with Bader's analysis of the density", "program": "our DFT code", "known_error": "In our tests on over 100 crystals, our DFT code's and VASP's mean charges of an element differed by 0.01 e in the median, and by about 0.3 e at most, in perchlorates, where our DFT code's match a calculation with all the electrons."}, "notes": ["A Bader charge is not an oxidation state: in a salt it's usually smaller, and in an alloy it also counts how the atoms share the space.", "Our own script averages the atoms' charges, and gives any maximum of the density on a bond between two like atoms of a non-metal or metalloid to those atoms.", "Electrons between the atoms, as in an electride, count as an atom's unless the density has a maximum there.", "The values leave out spin–orbit coupling."], "caution": "The crystal's structure or ground state is in some doubt; see the notes after the results.", "structure": {"cell": {"a": 6.792}, "sites": [["Li", "4a", 0, 0, 0], ["Li", "4c", 0.25, 0.25, 0.25], ["Ag", "4b", 0.5, 0.5, 0.5], ["Bi", "4d", 0.75, 0.75, 0.75]], "relaxed_in": "r²SCAN", "starting_structure": "a measured one from the Crystallography Open Database"}, "values": {"mean_charges_e": {"Li": 0.88, "Ag": -0.55, "Bi": -1.2}, "mean_basin_volumes_Å3": {"Li": 4.1, "Ag": 27.6, "Bi": 42.5}}, "ground_state": {"method": "r²SCAN", "program": "our DFT code", "energy_above_hull_meV_per_atom": 31, "magnetic_order": "none"}, "notes_on_the_results": {"notes": ["The remaining notes are on the crystal's structure and ground state.", "Learned potentials relaxed some other structures of this formula and put them higher, and DFT didn't calculate them, so one may still be lower.", "The ground state's bands, in r²SCAN, touch or overlap only slightly, and that functional can close a real gap.", "Spin–orbit coupling takes the ground state's density of states at the Fermi level from 0.01 to 0.04 per eV per atom."]}, "run_times": {"this_property": ["Our DFT code, r²SCAN single point with Bader charges (4 atoms, 14×14×14 k-mesh): 8 s on 4 vCPUs (AMD EPYC)."]}}